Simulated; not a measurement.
{"formula": "C15H9BrClN2O3Re", "space_group": "P-1", "property": "orbital make-up of the electronic states", "method": {"name": "r²SCAN+rVV10, with Löwdin's projections of the states", "program": "our DFT code", "known_error": "In our tests on 61 crystals, our DFT code and VASP agreed within 0.05 eV on a centre and 1 point on a share nine times in ten, but another choice of orbitals often changes a share by 10 to 60% of itself, and typically moves a centre by 0.1 eV, or by 0.3 for an early metal's d and 0.7 for a metal's p."}, "notes": ["Our DFT code projects the states on free atoms' orbitals, made orthogonal by Löwdin's method, and our own script averages over energy, so counts and shares are approximate.", "A shell's centre is the mean energy of the middle 80% of its filled states, over all its element's atoms, and its marks are the means around their 10% and 90% points. Its count includes its share of the bonds, so a formally empty shell has one too.", "Energies are from the valence-band top, and states are counted down to −12 eV. A shell may have gaps between its marks, so its centre is a mean and needn't be a level. Weight in a distant band can pull a mark far out, and the centre too.", "The shares of the highest filled and the lowest empty state are means over any states that are degenerate with them. Those within 0.3 eV can differ, since a flatter band nearby can outweigh that state.", "The rest of the states lies in shells that aren't named, such as most elements' outer s, or in no orbital, as between the atoms. Most metals' empty p shells aren't projected on, so their neighbours' counts and shares take in part of that weight.", "These states are calculated without spin–orbit coupling, which would split Br 4p and Re 5d."], "caution": "Some of these results are doubtful; see the notes after them.", "values": {"filled_shells": {"N 2p": {"electrons_per_atom": 3.5, "centre_eV": -5.38, "lower_mark_eV": -10.1, "upper_mark_eV": -2.4}, "H 1s": {"electrons_per_atom": 0.7, "centre_eV": -6.24, "lower_mark_eV": -10.2, "upper_mark_eV": -3.5}, "Re 5d": {"electrons_per_atom": 5.7, "centre_eV": -2.28, "lower_mark_eV": -7.3, "upper_mark_eV": -0.1}, "C 2p": {"electrons_per_atom": 2.6, "centre_eV": -5.29, "lower_mark_eV": -9.4, "upper_mark_eV": -1.5}, "O 2p": {"electrons_per_atom": 4.4, "centre_eV": -5.79, "lower_mark_eV": -8.5, "upper_mark_eV": -2.3}, "Br 4p": {"electrons_per_atom": 5.6, "centre_eV": -1.24, "lower_mark_eV": -2.4, "upper_mark_eV": -0.1}, "Cl 3p": {"electrons_per_atom": 5.1, "centre_eV": -3.38, "lower_mark_eV": -6.8, "upper_mark_eV": -1.7}}, "shares_within_0.3_eV_of_the_valence_band_top_percent": {"Re 5d": 38, "Br 4p": 31, "O 2p": 14, "C 2p": 13, "N 2p": 1, "the rest": 1}, "shares_within_0.3_eV_of_the_conduction_band_bottom_percent": {"C 2p": 63, "N 2p": 28, "O 2p": 2, "Br 4p": 2, "Re 5d": 1, "Cl 3p": 1, "the rest": 3}, "shares_of_the_highest_filled_state_percent": {"Re 5d": 41, "Br 4p": 31, "O 2p": 15, "C 2p": 12, "N 2p": 1, "the rest": 1}, "shares_of_the_lowest_empty_state_percent": {"C 2p": 63, "N 2p": 28, "Br 4p": 2, "O 2p": 1, "Re 5d": 1, "Cl 3p": 1, "the rest": 3}}, "structure": {"cell": {"a": 8.602, "b": 8.731, "c": 10.673, "alpha": 77.02, "beta": 82.77, "gamma": 82.75}, "sites": [["N", "2i", 0.001, 0.3252, 0.302], ["N", "2i", 0.2686, 0.1795, 0.215], ["H", "2i", 0.1234, 0.0345, 0.6673], ["H", "2i", 0.1293, 0.4783, 0.6475], ["H", "2i", 0.1576, 0.9743, 0.244], ["H", "2i", 0.2544, 0.8556, 0.0269], ["H", "2i", 0.3738, 0.8926, 0.5843], ["H", "2i", 0.3728, 0.6097, 0.5736], ["H", "2i", 0.3683, 0.2554, 0.7284], ["H", "2i", 0.3797, 0.8905, 0.334], ["H", "2i", 0.4887, 0.2885, 0.0316], ["Re", "2i", 0.2254, 0.423, 0.2409], ["C", "2i", 0.0013, 0.1713, 0.2964], ["C", "2i", 0.1307, 0.9109, 0.6634], ["C", "2i", 0.132, 0.6005, 0.6524], ["C", "2i", 0.1488, 0.0978, 0.2492], ["C", "2i", 0.1605, 0.6149, 0.2972], ["C", "2i", 0.1717, 0.5224, 0.0717], ["C", "2i", 0.2685, 0.8324, 0.6163], ["C", "2i", 0.2684, 0.6753, 0.6106], ["C", "2i", 0.299, 0.0646, 0.8823], ["C", "2i", 0.336, 0.9109, 0.9492], ["C", "2i", 0.4007, 0.137, 0.7811], ["C", "2i", 0.4162, 0.0979, 0.1839], ["C", "2i", 0.433, 0.4857, 0.1922], ["C", "2i", 0.4573, 0.9448, 0.2525], ["C", "2i", 0.4786, 0.8296, 0.9153], ["O", "2i", 0.1172, 0.7279, 0.3366], ["O", "2i", 0.1416, 0.5909, 0.9702], ["O", "2i", 0.4418, 0.4748, 0.8387], ["Br", "2i", 0.2976, 0.2843, 0.4753], ["Cl", "2i", 0.1227, 0.1703, 0.924]], "relaxed_in": "r²SCAN+rVV10", "starting_structure": "a measured one from the Crystallography Open Database"}, "ground_state": {"method": "r²SCAN+rVV10", "program": "our DFT code", "energy_above_hull_meV_per_atom": 268, "magnetic_order": "none"}, "notes_on_the_results": {"notes": ["What a shell has below the lowest energy that is counted, as in the 2s bands of N, O and F, is left out, so its count can be short. That limit may run through a band here, so the marks and centres of N 2p and H 1s may depend on it.", "The remaining notes are on the crystal's structure and ground state.", "In our tests on crystals of molecules, so narrow a gap in r²SCAN+rVV10 was typically 25 to 40% narrower than HSE06's."]}, "run_times": {"this_property": ["Our DFT code, r²SCAN+rVV10 single point with density of states (64 atoms, 3×3×3 k-mesh, 294-point k-mesh for the density of states): 4.3 min on 16 vCPUs (Intel Xeon)."]}}